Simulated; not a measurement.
{"material": "amorphous Mg₂Nb₂O₇ on GaAs", "family": "amorphous insulators on silicon, germanium and other cubic channels", "design": {"channel": "GaAs", "host": "Nb", "guest": "Mg", "share": 0.5, "nitrogen": 0}, "what": "one cell of amorphous Mg₂Nb₂O₇", "formula": "Mg20Nb20O70", "method": "Quenched from the melt with the learned potential PET-MAD, which also gave the vibrations, and relaxed with its cell in r²SCAN (our DFT code). The gap with vibrations is from one snapshot, so its difference from the gap at rest is noisy. A gap is at Γ. It passes over one filled level for every 20 anions, and up to as many empty ones that are spread over fewer than ten atoms. The number of empty levels that are passed over is 1 in r²SCAN, 0 in HSE06, and in dielectric-dependent PBE0 0 at rest and 2 in the snapshot. So those four gaps may not all end on the same level. With no empty level passed over in each, and the same filled ones, the gaps would be 3.83, 4.91, 5.88 and 5.56 eV. Our DFT code is version 0.2.0, and VASP is version 6.6.1, in our patched build r10. PET-MAD gives forces in two ways, as the gradient of its energy and by a quicker direct prediction, which needn't agree with it. This cell was quenched with the gradient, and the glasses in the method's own check against measurements with the direct forces. The optical permittivity is from r²SCAN in VASP.", "check_against_measurements": {"summary": "This method failed its check, against internal photoemission from one group on 12 channels and photoemission from seven groups on silicon. Between channels, a change in the insulator's conduction edge over the channel's valence edge was 0.68 eV off (root mean square), where 0.5 was allowed and predicting no change gives 0.70. A change of insulator was 0.69 eV off for electrons, against 0.64, and 0.87 for holes, against 0.92. Without silica, both were about twice as far off as predicting no change. Against internal photoemission, the conduction edges of insulators other than silica lay 0.5 eV too low on silicon, on average, and 0.5 eV too high on germanium. Barriers for holes were 0.7 eV too high on average, and Al₂O₃'s and HfO₂'s on silicon 0.9 to 2.3 eV too high. Nine of the alloy channels weren't compared, SiGe among them. The channel's gap, which the barrier for electrons subtracts, is unchecked, as are the density, the permittivity and the bonds.", "properties": {}}, "caveats": ["By our own rule, a cell is partly crystallised if its cations' strongest Bragg peak is over half a perfect crystal's. Glassy ones have 0.15 to 0.4 of it, and some lie between.", "The hybrid's gaps of these glasses can miss those of real films by about 2 eV either way. Silica's is 9.9 eV against a measured 8.9 (Afanas'ev and Stesmans, 2000)."], "quench_ps": 13.8, "partly_crystallised": false, "density_g_cm3": 3.967, "optical_permittivity_zz": 3.677, "gap_ev": {"r2scan": 3.881, "hse06": 4.909, "dielectric_dependent_pbe0": 5.88, "dielectric_dependent_pbe0_with_vibrations": 5.793}, "cations": {"Mg": {"anions_around": 5.05, "median_bond_angstrom": 2.045}, "Nb": {"anions_around": 5.5, "median_bond_angstrom": 1.923}}, "largest_force_left_ev_angstrom": 0.019, "structure_from_learned_potential": {"lattice_angstrom": [[11.376, 0.0, 0.0], [0.0, 11.376, 0.0], [0.0, 0.0, 11.376]], "sites_fractional": [["Mg", 0.1762, 0.2677, 0.8275], ["O", 0.2386, 0.2235, 0.0858], ["O", 0.2919, 0.2953, 0.682], ["Nb", 0.6876, 0.339, 0.2889], ["O", 0.4607, 0.5371, 0.5616], ["Nb", 0.9063, 0.2712, 0.6797], ["O", 0.0492, 0.2182, 0.9607], ["O", 0.0674, 0.3835, 0.4597], ["Nb", 0.7233, 0.7835, 0.0886], ["O", 0.3182, 0.9556, 0.0155], ["O", 0.5265, 0.3155, 0.5827], ["O", 0.931, 0.0997, 0.0963], ["O", 0.8256, 0.2717, 0.828], ["Nb", 0.015, 0.6435, 0.9983], ["O", 0.9964, 0.7845, 0.4208], ["Mg", 0.5474, 0.9766, 0.5737], ["O", 0.8699, 0.9298, 0.5692], ["Nb", 0.3842, 0.0446, 0.8405], ["O", 0.0412, 0.3068, 0.1971], ["O", 0.0853, 0.7364, 0.1762], ["Nb", 0.3174, 0.5429, 0.9211], ["O", 0.1103, 0.807, 0.9492], ["O", 0.6254, 0.6898, 0.1701], ["Nb", 0.5398, 0.432, 0.6946], ["O", 0.5411, 0.3651, 0.0709], ["Mg", 0.1722, 0.3331, 0.3264], ["O", 0.5824, 0.3346, 0.8257], ["Mg", 0.913, 0.4291, 0.2062], ["O", 0.4972, 0.7935, 0.4662], ["Nb", 0.1922, 0.378, 0.5771], ["O", 0.8843, 0.7191, 0.0784], ["O", 0.2349, 0.402, 0.9228], ["Nb", 0.8907, 0.1361, 0.9249], ["Mg", 0.5251, 0.5447, 0.1715], ["Nb", 0.8605, 0.7606, 0.5685], ["O", 0.1497, 0.0571, 0.5329], ["Mg", 0.8168, 0.554, 0.7708], ["Mg", 0.4161, 0.2331, 0.0757], ["O", 0.169, 0.6205, 0.3541], ["O", 0.5023, 0.8975, 0.2611], ["O", 0.8341, 0.9843, 0.9179], ["O", 0.396, 0.6364, 0.2947], ["Mg", 0.8466, 0.9283, 0.757], ["O", 0.7957, 0.7445, 0.7187], ["O", 0.9564, 0.6245, 0.5681], ["Nb", 0.6734, 0.3475, 0.9674], ["Mg", 0.0138, 0.0218, 0.6257], ["O", 0.022, 0.8691, 0.721], ["O", 0.5018, 0.899, 0.8985], ["O", 0.6568, 0.9903, 0.4288], ["Mg", 0.1397, 0.3977, 0.0676], ["Mg", 0.9162, 0.4734, 0.4803], ["O", 0.5383, 0.2616, 0.3595], ["Mg", 0.464, 0.4105, 0.438], ["O", 0.2399, 0.4469, 0.2072], ["O", 0.7589, 0.3776, 0.1461], ["Mg", 0.3951, 0.1949, 0.5825], ["O", 0.2086, 0.5332, 0.6078], ["O", 0.3054, 0.7781, 0.1661], ["O", 0.686, 0.7428, 0.9316], ["O", 0.7411, 0.1911, 0.0052], ["Nb", 0.6019, 0.8176, 0.8029], ["Nb", 0.0923, 0.1635, 0.1268], ["O", 0.177, 0.1594, 0.3028], ["O", 0.5831, 0.4676, 0.3144], ["O", 0.4719, 0.1242, 0.9545], ["O", 0.2189, 0.7561, 0.6114], ["O", 0.9492, 0.1005, 0.7638], ["Nb", 0.2415, 0.611, 0.2147], ["Mg", 0.6556, 0.8295, 0.3576], ["O", 0.8747, 0.1743, 0.5543], ["O", 0.4211, 0.512, 0.7928], ["O", 0.2522, 0.6619, 0.822], ["O", 0.2563, 0.8898, 0.3701], ["O", 0.9166, 0.577, 0.3064], ["Nb", 0.1684, 0.8029, 0.76], ["O", 0.2491, 0.1214, 0.8434], ["Mg", 0.7645, 0.079, 0.1359], ["Mg", 0.5834, 0.6584, 0.561], ["O", 0.5049, 0.7347, 0.7039], ["Mg", 0.4954, 0.981, 0.0682], ["O", 0.7454, 0.4818, 0.924], ["Mg", 0.8219, 0.0545, 0.4397], ["O", 0.9766, 0.0217, 0.3605], ["O", 0.1845, 0.5997, 0.0365], ["O", 0.442, 0.0732, 0.4589], ["O", 0.1272, 0.9895, 0.1641], ["Nb", 0.1351, 0.0215, 0.3784], ["O", 0.8147, 0.3769, 0.3757], ["O", 0.6676, 0.9381, 0.1011], ["Nb", 0.3941, 0.8054, 0.3374], ["O", 0.9699, 0.6169, 0.8506], ["O", 0.2819, 0.9066, 0.7846], ["O", 0.3009, 0.3383, 0.4522], ["O", 0.7153, 0.1566, 0.2826], ["Nb", 0.9469, 0.7322, 0.2762], ["O", 0.7283, 0.7226, 0.4795], ["O", 0.4061, 0.5733, 0.0515], ["Mg", 0.1183, 0.6592, 0.512], ["O", 0.4746, 0.1094, 0.1873], ["O", 0.4513, 0.0685, 0.6921], ["Mg", 0.3486, 0.6305, 0.6629], ["O", 0.0693, 0.3069, 0.6942], ["O", 0.86, 0.4215, 0.6412], ["O", 0.6628, 0.9348, 0.7081], ["Nb", 0.545, 0.0987, 0.3344], ["O", 0.8046, 0.8223, 0.2587], ["O", 0.6624, 0.5367, 0.6779], ["Nb", 0.2003, 0.8705, 0.0766], ["O", 0.9916, 0.4971, 0.0672]]}, "structure_after_r2scan": {"lattice_angstrom": [[11.229, -0.133, -0.18], [-0.133, 11.399, -0.063], [-0.18, -0.063, 11.334]], "sites_fractional": [["Mg", 0.1846, 0.2629, 0.8228], ["O", 0.237, 0.2203, 0.1061], ["O", 0.293, 0.2947, 0.6773], ["Nb", 0.6834, 0.344, 0.2939], ["O", 0.4543, 0.5286, 0.5619], ["Nb", 0.9045, 0.2827, 0.6779], ["O", 0.0588, 0.2151, 0.9635], ["O", 0.0632, 0.3817, 0.4582], ["Nb", 0.7297, 0.7845, 0.0995], ["O", 0.3238, 0.9542, 0.012], ["O", 0.5206, 0.3062, 0.5759], ["O", 0.9349, 0.0731, 0.0751], ["O", 0.8372, 0.283, 0.8265], ["Nb", 0.0155, 0.6344, 0.0018], ["O", 0.037, 0.8204, 0.399], ["Mg", 0.5257, 0.9631, 0.5575], ["O", 0.8769, 0.9364, 0.5811], ["Nb", 0.3994, 0.0441, 0.8415], ["O", 0.0269, 0.2892, 0.1988], ["O", 0.0928, 0.7284, 0.1702], ["Nb", 0.3224, 0.5401, 0.9273], ["O", 0.1121, 0.8024, 0.9449], ["O", 0.6255, 0.7052, 0.1915], ["Nb", 0.5318, 0.419, 0.6928], ["O", 0.5314, 0.3433, 0.0561], ["Mg", 0.1656, 0.3192, 0.3262], ["O", 0.585, 0.3173, 0.8171], ["Mg", 0.9137, 0.4262, 0.2132], ["O", 0.5002, 0.7961, 0.4667], ["Nb", 0.1915, 0.385, 0.5758], ["O", 0.8891, 0.7166, 0.0865], ["O", 0.2285, 0.4039, 0.9223], ["Nb", 0.8933, 0.1379, 0.918], ["Mg", 0.5217, 0.5663, 0.197], ["Nb", 0.861, 0.7692, 0.5994], ["O", 0.1331, 0.0411, 0.5345], ["Mg", 0.8061, 0.5454, 0.7808], ["Mg", 0.4072, 0.2118, 0.0464], ["O", 0.1643, 0.6256, 0.357], ["O", 0.5021, 0.904, 0.2576], ["O", 0.8044, 0.0094, 0.8677], ["O", 0.3922, 0.6335, 0.301], ["Mg", 0.7885, 0.0346, 0.6937], ["O", 0.7817, 0.7261, 0.7334], ["O", 0.9621, 0.6497, 0.5515], ["Nb", 0.6669, 0.3418, 0.9673], ["Mg", 0.035, 0.9946, 0.6618], ["O", 0.0309, 0.8238, 0.7041], ["O", 0.4952, 0.8858, 0.8779], ["O", 0.6527, 0.994, 0.4247], ["Mg", 0.1308, 0.3781, 0.0614], ["Mg", 0.9223, 0.4895, 0.4791], ["O", 0.5323, 0.2627, 0.3505], ["Mg", 0.4582, 0.4044, 0.4354], ["O", 0.2198, 0.4445, 0.2093], ["O", 0.7488, 0.387, 0.1525], ["Mg", 0.3848, 0.1898, 0.5722], ["O", 0.2041, 0.5416, 0.611], ["O", 0.3134, 0.7727, 0.1628], ["O", 0.681, 0.749, 0.9447], ["O", 0.7607, 0.203, 0.0116], ["Nb", 0.6141, 0.8149, 0.796], ["Nb", 0.0923, 0.1502, 0.1349], ["O", 0.1648, 0.1419, 0.3101], ["O", 0.5827, 0.4732, 0.3261], ["O", 0.5149, 0.0977, 0.9505], ["O", 0.251, 0.7651, 0.6218], ["O", 0.9664, 0.1162, 0.7571], ["Nb", 0.2354, 0.6065, 0.2175], ["Mg", 0.6651, 0.8293, 0.3632], ["O", 0.8162, 0.1745, 0.5796], ["O", 0.4197, 0.5019, 0.7974], ["O", 0.2804, 0.6769, 0.8337], ["O", 0.2624, 0.8912, 0.3692], ["O", 0.9209, 0.5797, 0.312], ["Nb", 0.184, 0.8035, 0.7664], ["O", 0.31, 0.1677, 0.8857], ["Mg", 0.7757, 0.0882, 0.142], ["Mg", 0.5875, 0.6469, 0.5578], ["O", 0.5194, 0.7175, 0.7051], ["Mg", 0.5055, 0.9691, 0.0723], ["O", 0.7315, 0.4829, 0.9291], ["Mg", 0.8106, 0.0779, 0.4314], ["O", 0.9528, 0.0378, 0.3473], ["O", 0.1879, 0.6007, 0.0325], ["O", 0.4335, 0.0726, 0.448], ["O", 0.1258, 0.975, 0.1645], ["Nb", 0.109, 0.0022, 0.3812], ["O", 0.8163, 0.3792, 0.3827], ["O", 0.6836, 0.9408, 0.106], ["Nb", 0.3941, 0.809, 0.334], ["O", 0.9668, 0.6023, 0.8542], ["O", 0.2368, 0.9543, 0.7844], ["O", 0.2947, 0.3337, 0.4504], ["O", 0.7156, 0.1625, 0.285], ["Nb", 0.9603, 0.7324, 0.2782], ["O", 0.7332, 0.7301, 0.4927], ["O", 0.4131, 0.5613, 0.0614], ["Mg", 0.1318, 0.6845, 0.5149], ["O", 0.472, 0.1064, 0.1768], ["O", 0.4419, 0.0633, 0.6852], ["Mg", 0.3579, 0.6269, 0.6701], ["O", 0.0732, 0.3122, 0.689], ["O", 0.8709, 0.4345, 0.64], ["O", 0.6479, 0.9294, 0.6832], ["Nb", 0.5398, 0.098, 0.3273], ["O", 0.819, 0.8208, 0.2684], ["O", 0.6602, 0.518, 0.6741], ["Nb", 0.206, 0.865, 0.0748], ["O", 0.992, 0.4902, 0.0734]]}, "run_times": ["r²SCAN and HSE06 on the channel's crystal in our DFT code (8 atoms): 46 s on 16 vCPUs (Intel Xeon).", "melt and quench of the insulator on the channel with PET-MAD, 10 runs (243 atoms): 512 to 2,111 s each on 16 vCPUs (AMD EPYC, Intel Xeon).", "r²SCAN relaxation of the stack in our DFT code, 10 runs (243 atoms): 251 to 1,042 s each on 16 vCPUs (AMD EPYC, Intel Xeon).", "melt, quench and vibrations of the glass with PET-MAD, on its energy's gradient, 6 runs (110 atoms): 4,148 to 4,518 s each on 4 vCPUs (AMD EPYC).", "r²SCAN relaxation of the glass in our DFT code, 6 runs (110 atoms): 170 to 470 s each on 16 vCPUs (AMD EPYC, Intel Xeon).", "levels of the glass in our DFT code, once with HSE06 and twice with dielectric-dependent PBE0, 6 runs (110 atoms): 297 to 519 s each on 16 vCPUs (AMD EPYC)."]}